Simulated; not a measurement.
{"formula": "CaTiO3", "space_group": "Cmcm", "property": "large polarons", "method": {"name": "r²SCAN, by Fröhlich's model and Feynman's solution of it, from the band masses, the Born charges and the vibrations at Γ", "program": "dft", "known_error": "In our tests on six simple semiconductors and halides, the electrons' coupling lay within 20% of the value that follows from measurements in five (listed by Devreese, arXiv:cond-mat/0004497) and was half of it in CuCl (whose measured phonon we took from memory), and holes, edges of d or f bands and compounds of Pb, Bi or Po weren't tested."}, "notes": ["Masses are in electron masses, at the polar phonons' energy from each band edge, and α is the Fröhlich coupling. The model leaves out short-range forces, which can trap a carrier whatever its α.", "Here k is in the reciprocal vectors of the cell that is given.", "The remaining notes are on the crystal's structure and ground state.", "A real form can lie above another if it is made at high pressure or temperature. DFT can also misrank two forms, as r²SCAN puts rutile above anatase, and hcp Co above bcc.", "The gap in r²SCAN is typically 20 to 30% too narrow, by our tests."], "caution": "Some of these results are doubtful; see the notes after them.", "structure": {"cell": {"a": 7.6, "b": 7.676, "c": 7.667}, "sites": [["Ca", "4c", 0, 0.0099, 0.25], ["Ca", "4c", 0, 0.5148, 0.25], ["Ti", "8d", 0.25, 0.25, 0], ["O", "8e", 0.2054, 0, 0], ["O", "8f", 0, 0.2918, 0.0439], ["O", "8g", 0.2048, 0.7449, 0.25]], "relaxed_in": "r²SCAN", "starting_structure": "a calculated one from the Materials Project"}, "values": {"electron_frohlich_coupling": null, "electron_polaron_binding_meV": null, "electron_polaron_mass_m_e": null, "hole_frohlich_coupling": null, "hole_polaron_binding_meV": null, "hole_polaron_mass_m_e": null, "mean_longitudinal_polar_phonon_meV": null}, "ground_state": {"method": "r²SCAN", "program": "dft", "energy_above_hull_meV_per_atom": 12, "magnetic_order": "none"}, "notes_on_the_results": {"notes": ["A vibration at Γ is imaginary, at 118i cm⁻¹, so the crystal would distort. That vibration's kinetic energy is 79% O and 21% Ca.", "ε∞ is 5.64. What follows is for the undistorted crystal, and leaves out any vibration that stays imaginary with the long wave's own field. By the others, 1/ε∞ − 1/ε₀, as a mean over directions, is 0.182, which is over 1/ε∞, as it can be only in an unstable crystal. The longitudinal polar modes that screen most lie between 59 and 98 meV. Of all this, only ε∞ counts as a value.", "Electrons, at Γ: the conductivity mass is 0.77, and α uses ⟨√m⟩² = 0.92, over 2 bands. Summed over the polar modes, α is 2.43, and with a mean phonon of 77 meV the length √(ħ/2mω) is 7.3 Å. The polaron is bound by 194 meV, and its mass is 1.4. With the band's anisotropy, the coupling is taken to add to the polaron's mass as α = 2.87 would in a round band. The bands' mixing, which is left out, would make the polaron heavier. By direction and band, the masses run from about 0.51 to 2.7 or more, so one mass stands for them only roughly. None of these numbers for the electrons counts as a value, since the crystal would distort.", "Holes, at a point near k = (0.25, 0, 0): the conductivity mass is 1.7, and α uses ⟨√m⟩² = 2.1. Summed over the polar modes, α is 3.64, and with a mean phonon of 77 meV the length √(ħ/2mω) is 4.9 Å. The polaron is bound by 297 meV, and its mass is 5.4. With the band's anisotropy, the coupling is taken to add to the polaron's mass as α = 4.53 would in a round band. By direction and band, the masses run from about 1.1 to 10 or more, so one mass stands for them only roughly. So heavy a carrier, with so short a length, may really be a small polaron, which this model doesn't describe. None of these numbers for the holes counts as a value, since the crystal would distort.", "The remaining notes are on the crystal's structure and ground state.", "The crystal lies 12 meV per atom above another structure of this formula, a measured one (COD 1567488) in space group Pnma."]}, "run_times": {"this_property": ["r²SCAN DFPT Γ-point phonons, permittivity and Born charges with their ground state (20 atoms, 72 k-points, 288-point k-mesh for the field's response in a reduced basis): 9.6 min on 16 vCPUs (Intel Xeon).", "r²SCAN single point with band energies, 2 runs (20 atoms, 36 k-points): 4 s (bands at 56 k-points) and 8 s (bands at 98 k-points) on 16 vCPUs (AMD EPYC).", "Together these used 2.6 vCPU-hours."]}}